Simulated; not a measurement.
{"step": "HCOOH* → HCO* + OH*", "covered_by": "PF3*, 3 in the cell, or 2.9 a nm²", "face": "Ru(0001)", "about": "Part of a network of reactions for the thermal atomic layer deposition of Ru on itself. The slab was cut from the crystal at rev-vdW-DF2's lattice (a = 2.711, c = 4.276 Å), and is 6.4 Å thick, with its lowest 50% of atoms held. In rev-vdW-DF2's tests of this slab with Cl, CO and an adatom, a finer k-mesh than the energies' moved an energy of adsorption by up to 0.01 eV (0.5%), a wider cell (where the site was the same) by 0.01 eV (0.6%), and more held layers by 0.07 eV (3.3%), where the percentages are of those energies' mean size.", "method": "Plane-wave PAW DFT in our DFT code. rev-vdW-DF2 made the structures and vibrations, from starts that learned potentials proposed, and r²SCAN+rVV10, optB88-vdW and RPBE are single points on those structures. optB88-vdW is close kin to rev-vdW-DF2, so their agreement shows little. RPBE has no dispersion, so it binds large fragments too weakly, to the slab and to each other. A star marks what is adsorbed. Energies are electronic, with no zero-point energy unless they say so. PET-MAD ran with D3 dispersion. The slab is Ru64, with its lowest 32 atoms held, in a cell of 1.02 nm² by 22.5 Å, with a dipole correction. Its k-mesh is 2×2 shifted for structures and 3×3 shifted for energies, which are extrapolated from a Gaussian smearing of 0.2 eV. Each energy had a search for lower electronic states. rev-vdW-DF2's also tested for a magnet, and the other methods have spin only where it found one. In a bond or a structure the slab's atoms are marked (s) and the layer's (l), and z is from the slab's highest atom under the layer alone. Atoms count as bonded within 1.22 times the sum of their covalent radii plus 0.1 Å, and hollows of different stacking aren't told apart. Wavenumbers are with the slab held still, so by the reduced mass the stretch of a bond to one of its atoms is too low, by up to about half where that atom is much the lighter. The layer is held still too, so the stretch of a heavy atom's bond to one of its light atoms can be several times too low. The layer's copies are spectators, and whatever the equation names is added to them. Every structure has that same count, which stay whole on the slab but are arranged anew, and its energy is taken against the layer alone, as its own search arranged it, which needn't be the lowest way. What is added can squeeze the spectators into the rest of a small cell, which can cost more than on a wide face at this coverage. Only a metal atom that is added, bare or in a complex, may bond to spectators, and not if one of its ligands is their like. Any other bond to one counts as another species, and so as another step. Whether such a layer would form, or last at a process's temperature, isn't tested here. Each reactant and product is at its lowest found, in a cell of its own with the whole layer.", "the_layer_alone_in_rev-vdW-DF2": {"copies_by_their_bonds": {"P to 1 Ru": 3}}, "search": "The learned potential PET-MAD began 18 scans and 40 guesses with the bonds half made, tried tops in 64 further arrangements of the spectators, and refined the lowest. DFT tried 3 of its lowest paths, and a lower one may exist. Moves between sites, of the spectators too, are taken to be faster than the step.", "known_errors": ["Against 15 barriers of small molecules on Ru, Rh, Ir and NiAl, derived from measurements (three are those of functionals that match molecular beams, one of them RPBE), the mean absolute error was 0.41 eV (46% of the mean size) in rev-vdW-DF2, 0.50 (55%) in r²SCAN+rVV10, 0.35 (39%) in optB88-vdW and 0.16 (18%) in RPBE. On average rev-vdW-DF2 put the 7 from the gas 0.56 eV (77%) too low, the 5 splittings on the surface 0.29 eV (31%) too low and the 3 recombinations 0.28 eV (22%) too high. In rev-vdW-DF2, 29 differences between them of over 0.2 eV (0.87 on average) were 58% off, and 86% had the right sign. So rev-vdW-DF2 missed our pass mark (0.2 eV and 25%, with differences under 50% off and 85% right in sign). RPBE met it. Trends between faces are barely tested. No measured case had a halogen, a precursor or a large ligand, or was on Mo or a silicide.", "That check is of clean faces. Among spectators only two values were checked, water's binding among O on Ru and CO's barrier to burning among O on Rh (with 0.44 of a layer, against the measured 0.5), and the mean absolute error was 0.18 eV (20% of the mean size) in rev-vdW-DF2, 0.33 (37%) in r²SCAN+rVV10, 0.18 (21%) in optB88-vdW and 0.27 (30%) in RPBE. These are too few for a pass.", "A lower arrangement may exist. A fragment that is no step's reactant has seldom had such a start.", "Of 161 random states and tops on covered faces, a search twice as long from another seed found one lower by over 0.1 eV for 29 (18%), by 1.12 eV at most, and only a higher one for 25. It found one for 1 of the 2 that had none.", "In 14 random cases with no spin in the narrower cells, VASP's r²SCAN+rVV10 gave the saddles' heights over their two ends within 0.008 eV of this program's on average (1.0% of their mean size), and 0.04 eV at worst."], "outcome": "The top is a saddle that was converged on DFT's forces, with a negative curvature along its mode. DFT relaxations from its two sides gave the structures before and after it. Those could stop at 0.05 eV/Å, so either may be a shelf and no true minimum.", "top_above_the_reactants_eV": {"covered": {"rev-vdW-DF2": 0.4, "r²SCAN+rVV10": 0.38, "optB88-vdW": 0.41, "RPBE": 0.79, "range": "0.41 eV, 83% of their mean size (0.03 eV without RPBE)"}, "clean": {"rev-vdW-DF2": 0.26, "r²SCAN+rVV10": 0.23, "optB88-vdW": 0.25, "RPBE": 0.57}}, "top_above_the_free_molecule_eV": {"covered": {"rev-vdW-DF2": -0.55, "r²SCAN+rVV10": -0.76, "optB88-vdW": -0.61, "RPBE": 0.59, "range": "1.35 eV, 215% of their mean size (0.21 eV without RPBE)", "signs": "differ, but only by RPBE's"}, "clean": {"rev-vdW-DF2": -0.58, "r²SCAN+rVV10": -0.79, "optB88-vdW": -0.61, "RPBE": 0.38}}, "top_above_the_products_eV": {"covered": {"rev-vdW-DF2": 0.8, "r²SCAN+rVV10": 0.9, "optB88-vdW": 0.74, "RPBE": 0.7, "range": "0.20 eV, 25% of their mean size (0.16 eV without RPBE)"}, "clean": {"rev-vdW-DF2": 0.77, "r²SCAN+rVV10": 0.88, "optB88-vdW": 0.71, "RPBE": 0.62}}, "reaction_energy_eV": {"covered": {"rev-vdW-DF2": -0.4, "r²SCAN+rVV10": -0.52, "optB88-vdW": -0.33, "RPBE": 0.09, "range": "0.61 eV, 182% of their mean size (0.19 eV without RPBE)", "signs": "differ, but only by RPBE's"}, "clean": {"rev-vdW-DF2": -0.51, "r²SCAN+rVV10": -0.65, "optB88-vdW": -0.46, "RPBE": -0.05}}, "rise_of_the_top_from_the_clean_face_eV": {"rev-vdW-DF2": 0.03, "r²SCAN+rVV10": 0.03, "optB88-vdW": 0.0, "RPBE": 0.21, "range": "0.21 eV, of values near zero (0.03 eV without RPBE)", "signs": "too near zero to tell"}, "rates": {"about": "By transition-state theory, at kT/h over the highest in free energy of the top and the two sides, with no tunnelling, diffusion or count of equivalent paths. Where two fragments meet, a constant is per site, and is to be multiplied by both coverages. The adsorbate's atoms vibrate harmonically on a rigid slab, with imaginary modes and those under 50 cm⁻¹ raised to that, which understates the entropy of what is loosely bound. They leave out the layer's own vibrations and the entropy of its arrangements.", "°C": [200, 300, 400], "forward": {"rev-vdW-DF2_zero_point_change_to_the_top_eV": -0.07, "rev-vdW-DF2_prefactor_over_the_top_at_300_°C_per_s": "7.5e+11", "log10_rate_constant_per_s": {"rev-vdW-DF2": [8.3, 8.9, 9.4], "r²SCAN+rVV10": [8.5, 9.1, 9.6], "optB88-vdW": [8.2, 8.9, 9.4], "RPBE": [4.1, 5.5, 6.5], "range": [4.4, 3.6, 3.1], "range_without_RPBE": [0.3, 0.2, 0.2]}}, "backward": {"rev-vdW-DF2_zero_point_change_to_the_top_eV": 0.03, "rev-vdW-DF2_prefactor_over_the_top_at_300_°C_per_s": "3.9e+12", "log10_rate_constant_per_s": {"rev-vdW-DF2": [3.8, 5.3, 6.4], "r²SCAN+rVV10": [2.7, 4.4, 5.6], "optB88-vdW": [4.4, 5.8, 6.8], "RPBE": [4.9, 6.2, 7.1], "range": [2.2, 1.8, 1.5], "range_without_RPBE": [1.7, 1.4, 1.2]}}, "from_the_gas": {"about": "Of an ideal gas that is trapped at every collision, and then either leaves or takes this step, on 15 sites a nm². It assumes a free way to where the path begins, which may be a ready hole in the layer, so the real chance may be orders of magnitude lower.", "collisions_per_site_and_s_at_10_Pa": [12000.0, 11000.0, 10000.0], "log10_chance_per_collision_if_the_way_in_is_free": {"rev-vdW-DF2": [0.0, -0.2, -0.5], "r²SCAN+rVV10": [0.0, 0.0, 0.0], "optB88-vdW": [0.0, -0.1, -0.3], "RPBE": [-10.8, -9.7, -8.8], "range": [10.8, 9.7, 8.8], "range_without_RPBE": [0.0, 0.2, 0.5]}}}, "in_rev-vdW-DF2": {"apart": {"HCOOH*": "O to 1 Ru", "HCO*": "C to 2 Ru; O to 2 Ru", "OH*": "O to 3 Ru"}, "along_the_path": {"before": {"eV_against_the_top_on_the_structures_mesh": -0.21, "parting_C2–O4_Å": 1.5, "bonded": "O to 1 Ru (×2); C to 1 Ru"}, "top": {"eV_against_the_top_on_the_structures_mesh": 0.0, "parting_C2–O4_Å": 1.99, "bonded": "O to 1 Ru (×2); C to 1 Ru"}, "after": {"eV_against_the_top_on_the_structures_mesh": -0.8, "parting_C2–O4_Å": 3.64, "bonded": "O to 1 Ru; C to 1 Ru; O to 3 Ru"}}, "at_the_top": {"bonds_to_the_slab_Å": {"O1–Ru(s)": [2.1], "C2–Ru(s)": [2.08], "O4–Ru(s)": [2.05]}, "own_bonds_Å": {"O1–C2": 1.28, "C2–H3": 1.11, "O4–H5": 0.98}, "bader_charge_e": -0.69, "bader_charges_e": {"O1": -1.06, "C2": 0.69, "H3": 0.1, "O4": -0.96, "H5": 0.55}, "work_function_eV": {"the_layer_alone": 5.68, "with_it": 5.51}, "wavenumbers_cm-1": "267i 133 149 211 366 369 426 501 621 774 886 1184 1280 2928 3578", "to_the_nearest_spectators_Å": ["H5–F(l) 2.79", "O4–P(l) 3.08", "H3–P(l) 3.19"], "structure_Å": "O1 0.00 0.00 1.92; C2 0.27 1.25 1.84; H3 0.58 1.76 2.78; O4 -1.55 2.04 1.95; H5 -2.06 1.34 2.39; Ru(s) -0.46 -0.37 -0.10; Ru(s) 0.85 1.97 -0.03; Ru(s) -1.83 2.02 -0.08; F(l) -4.60 0.31 2.97; P(l) -3.33 4.54 2.19; P(l) 2.29 4.38 2.18"}}, "doubts": ["The barrier to getting through the layer from the gas has no estimate here, and may be what limits this step.", "Some of these results are doubtful; see the notes after them."], "notes_on_the_results": {"doubts": ["In rev-vdW-DF2 2 of 5 starts of HCO* on the clean face didn't stay as they were. The lowest of those became CO* + H*, 1.00 eV below the given state, which may be short-lived."]}, "run_times": ["a search for a fragment's layers with the learned potential PET-MAD (96 atoms): 1,696 s on 16 vCPUs (AMD EPYC).", "anneals by molecular dynamics, and relaxations with a learned potential, and not DFT (76 atoms): 89 s on one shared H100.", "relaxations with a learned potential, and not DFT (76 atoms): 2 s on one shared H100.", "rev-vdW-DF2 relaxation of a slab in our DFT code, 4 runs (76 atoms): 71 to 138 s each on 16 vCPUs (AMD EPYC).", "rev-vdW-DF2 single point on a slab in our DFT code, with a search for lower electronic states, 3 runs (76 to 81 atoms): 54 to 302 s each on 16 vCPUs (AMD EPYC, Intel Xeon).", "a search for a fragment's poses with the learned potential PET-MAD (69 atoms): 489 s on 16 vCPUs (AMD EPYC).", "a search for a step's saddles with the learned potential PET-MAD, 2 runs (69 to 81 atoms): 925 to 1,012 s each on 16 vCPUs (AMD EPYC).", "a search for a fragment's poses among spectators with the learned potential PET-MAD (81 atoms): 354 s on 16 vCPUs (AMD EPYC).", "rev-vdW-DF2 search for a saddle and its ends in our DFT code, with the learned potential PET-MAD choosing the steps (81 atoms): 1,212 s on 16 vCPUs (Intel Xeon).", "r²SCAN+rVV10 single point on a slab in our DFT code, with a search for lower electronic states, 2 runs (76 to 81 atoms): 126 to 144 s each on 16 vCPUs (AMD EPYC).", "optB88-vdW single point on a slab in our DFT code, with a search for lower electronic states, 2 runs (76 to 81 atoms): 47 to 133 s each on 16 vCPUs (AMD EPYC, Intel Xeon).", "RPBE single point on a slab in our DFT code, with a search for lower electronic states, 2 runs (76 to 81 atoms): 32 to 42 s each on 16 vCPUs (AMD EPYC).", "rev-vdW-DF2 force constants of an adsorbate by finite differences in our DFT code (81 atoms): 537 s on 16 vCPUs (Intel Xeon)."]}